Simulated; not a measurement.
{"formula": "LaYAg3", "space_group": "Cmcm", "property": "Bader charges", "method": {"name": "r²SCAN, with Bader's analysis of the density", "program": "our DFT code", "known_error": "In our tests on over 100 crystals, our DFT code's and VASP's mean charges of an element differed by 0.01 e in the median, and by about 0.3 e at most, in perchlorates, where our DFT code's match a calculation with all the electrons."}, "notes": ["Sites are numbered by element in the order of the structure's list, and are given only where an element's atoms differ by 0.05 e or more.", "A Bader charge is not an oxidation state: in a salt it's usually smaller, and in an alloy it also counts how the atoms share the space.", "Our own script averages the atoms' charges, and gives any maximum of the density on a bond between two like atoms of a non-metal or metalloid to those atoms.", "Electrons between the atoms, as in an electride, count as an atom's unless the density has a maximum there."], "values": {"mean_charges_e": {"La": 1.48, "Y": 1.57, "Ag": -1.01}, "charges_of_unlike_sites_e": {"Ag1": -0.92, "Ag2": -0.72, "Ag3": -1.4}, "mean_basin_volumes_Å3": {"La": 23.8, "Y": 18.4, "Ag": 27.3}}, "structure": {"cell": {"a": 3.743, "b": 28.088, "c": 4.715}, "sites": [["La", "4c", 0, 0.0758, 0.25], ["Y", "4c", 0, 0.7915, 0.25], ["Ag", "4c", 0, 0.377, 0.25], ["Ag", "4c", 0, 0.4751, 0.25], ["Ag", "4c", 0, 0.6802, 0.25]], "relaxed_in": "r²SCAN", "starting_structure": "a calculated one from the Alexandria database"}, "ground_state": {"method": "r²SCAN", "program": "our DFT code", "energy_above_hull_meV_per_atom": 27, "magnetic_order": "none"}, "run_times": {"this_property": ["Our DFT code, r²SCAN single point with Bader charges (10 atoms, 495 k-points): 17 s on 16 vCPUs (AMD EPYC)."]}}